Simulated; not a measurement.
{"formula": "Ca3RhAl3Si2", "space_group": "P-62m", "property": "relaxed structure and formation energy", "method": {"name": "r²SCAN", "program": "dft", "known_error": "On alloys and other crystals with few anions or none in our tests, it missed measured formation enthalpies by 0.05 eV per atom and volumes by 1.5% on average. Its competing phases and elements may have used any of our builds. Put on one zero, their energies agreed within 0.13 meV per atom in nine of ten, but about one magnetic run in fifty ended in another state."}, "notes": ["A learned potential took the relaxation's first steps, and DFT finished it. No distortion of lower symmetry was looked for, except any that an order of spins or orbitals brings, so the crystal may be unstable against one.", "The hull is built from a list of measured and predicted phases of these elements, in the same method. Most of those were relaxed by a learned potential and then loosely by DFT, which in a few left the potential's cell as it was.", "In our tests the cohesive energies of 22 transition metals missed by 0.4 eV per atom on average, and a compound carries its elements' errors in proportion.", "The states at the Fermi level are averaged over about 0.1 eV.", "The formation energy is relative to fcc Ca, fcc Rh, fcc Al and diamond Si.", "Our list of phases has no other structure of this formula, so none was compared."], "values": {"formation_energy_eV_per_atom": -0.597, "energy_above_hull_meV_per_atom": 91, "cohesive_energy_eV_per_atom": 4.13, "band_gap_eV": 0.0, "states_at_fermi_level_per_eV_per_atom": 0.68, "unenhanced_sommerfeld_coefficient_mJ_per_K2_per_mol_of_atoms": 1.6, "density_g_per_cm3": 3.35, "volume_Å3_per_atom": 19.84, "magnetic_order": "none", "dimensions_of_bonding": 3, "is_polar": false, "nearest_neighbours_Å": {"Al–Si": 2.7, "Rh–Al": 2.71, "Ca–Rh": 2.89}, "neighbours": {"Ca": "1 Rh at 2.89 Å, 4 Si at 3.00 Å, 6 Al (2 at 3.24 and 4 at 3.33 Å) and 4 Ca at 3.56 Å", "Rh": "6 Al at 2.71 Å and 3 Ca at 2.89 Å", "Al": "2 Si at 2.70 Å, 2 Rh at 2.71 Å, 2 Al at 2.76 Å and 6 Ca (2 at 3.24 and 4 at 3.33 Å)", "Si": "3 Al at 2.70 Å and 6 Ca at 3.00 Å"}, "shortest_distances_of_other_pairs_Å": {"Si–Si": 3.96}, "lowest_mixture_of_other_formulas": [{"formula": "Ca3Rh4Al12", "space_group": "P6_3/mmc", "share_of_atoms": 0.528, "formation_energy_eV_per_atom": -0.768}, {"formula": "CaSi", "space_group": "Cmcm", "share_of_atoms": 0.361, "formation_energy_eV_per_atom": -0.609, "structure_is_from": "the Materials Project"}, {"formula": "Ca5Si3", "space_group": "I4/mcm", "share_of_atoms": 0.111, "formation_energy_eV_per_atom": -0.564, "structure_is_from": "the Materials Project"}], "energy_above_that_mixture_meV_per_atom": 91}, "structure": {"cell": {"a": 6.858, "c": 4.383}, "sites": [["Ca", "3f", 0.4208, 0, 0], ["Rh", "1a", 0, 0, 0], ["Al", "3g", 0.7678, 0, 0.5], ["Si", "2d", "1/3", "2/3", 0.5]], "relaxed_in": "r²SCAN", "before_relaxation": {"source": "a calculated one from the Alexandria database", "space_group": "P-62m", "cell": {"a": 6.877, "c": 4.396}, "sites": [["Ca", "3f", 0.4223, 0, 0], ["Rh", "1a", 0, 0, 0], ["Al", "3g", 0.7669, 0, 0.5], ["Si", "2d", "1/3", "2/3", 0.5]]}}, "notes_on_the_results": {"notes": ["No moments survive from a start with parallel spins."]}, "run_times": {"relaxation_and_ground_state": ["The learned potential PET-MAD, first guess at the structure, which DFT may not use (9 atoms): 13 s on 4 vCPUs (AMD EPYC).", "r²SCAN single point, 4 runs (9 atoms): from 8 s (200 k-points, light settings) to 23 s (96 k-points, spin-polarised) on 4 vCPUs, summing to 55 s.", "r²SCAN relaxation, 2 runs (9 atoms): 12 s (324 k-points, 5 steps) and 13 s (704 k-points, 4 steps) on 16 vCPUs (AMD EPYC).", "r²SCAN single point with band energies (9 atoms, 324 k-points, bands at 130 k-points): 8 s on 16 vCPUs (AMD EPYC).", "Together these used 13 vCPU-minutes."]}}